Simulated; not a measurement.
{"formula": "ThNi2B2C", "space_group": "I4/mmm", "property": "plasma frequency and Fermi velocity", "method": {"name": "r²SCAN", "program": "The DFT code and BoltzTraP2 26.3.1", "known_error": "In our tests on 28 metals, its plasma frequencies missed the measured ones by 13% in the median and were mostly too high, most of all in the magnets Fe and FeSn, at 1.7 and 2.6 times the measured."}, "notes": ["BoltzTraP2 interpolated the bands from 712 irreducible k-points. The sums over the Fermi surface are at 300 K, without spin–orbit coupling. The plasma frequency is Drude's, unscreened. All electrons are taken to have one mean free path λ, which isn't calculated. Correlations that make electrons heavier are left out."], "structure": {"cell": {"a": 3.69, "c": 10.083}, "sites": [["Th", "2a", 0, 0, 0], ["Ni", "4d", 0, 0.5, 0.25], ["B", "4e", 0, 0, 0.3504], ["C", "2b", 0, 0, 0.5]], "relaxed_in": "r²SCAN", "starting_structure": "a calculated one from the Materials Project"}, "values": {"plasma_frequency_eV": 5.09, "rms_fermi_velocity_1e5_m_per_s": 4.6, "resistivity_times_mean_free_path_1e-16_ohm_m2": 9.07, "lowest_plasma_frequency_eV": 4.45, "highest_plasma_frequency_eV": 5.38, "resistivity_times_mean_free_path_along_best_axis_1e-16_ohm_m2": 8.09, "resistivity_times_mean_free_path_along_worst_axis_1e-16_ohm_m2": 12.0}, "ground_state": {"method": "r²SCAN", "program": "dft", "energy_above_hull_meV_per_atom": 0, "magnetic_order": "none"}, "notes_on_the_results": {"notes": ["The plasma frequency is 5.38 eV in the ab plane and 4.45 along c, with a root mean square of 5.09.", "The resistivity times λ is 8.09 × 10⁻¹⁶ Ω m² in the ab plane and 12.0 along c, with a harmonic mean of 9.07."]}, "run_times": {"this_property": ["r²SCAN single point with band energies, 4 runs (6 atoms, 800 k-points): from 8 s (bands at 108 k-points) to 15 s (bands at 320 k-points) on 4 vCPUs (AMD EPYC), summing to 49 s.", "r²SCAN single point with band energies (6 atoms, 800 k-points, bands at 712 k-points): 8 s on 16 vCPUs (AMD EPYC).", "BoltzTraP2, band interpolation and Boltzmann transport, 3 runs (6 atoms, 4 bands): from 7 s (108 irreducible k-points) to 9 s (712 irreducible k-points) on 4 vCPUs (Intel Xeon), summing to 23 s.", "Together these used 6.9 vCPU-minutes."]}}